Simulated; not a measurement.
{"formula": "PbI2", "space_group": "P6_3mc", "property": "refractive index and optical absorption", "method": {"name": "r²SCAN+rVV10 by independent particles, moved to HSE06's gap, without excitons, local fields, phonons or spin–orbit coupling", "program": "dft", "known_error": "In our tests on 54 crystals with direct gaps over 1.2 eV, it missed the refractive index measured below the gap by 3% on average, while Abbe numbers were about a quarter too high, and absorption near the edge was often only half the measured."}, "notes": ["Local fields would lower the index and the absorption most for light polarised perpendicular to its layers. In our tests on four layered semiconductors, that index less the one within the layers was 0.2 to 0.6 too high, so a large birefringence may be half the real one, and a small one many times too small or of the wrong sign. If p, d or f levels of Pb and I form a band edge, spin–orbit coupling mixes them, which can brighten a weak or forbidden transition, though not one that parity forbids, and can shrink the spread between polarisations.", "The onsets share the error of HSE06's gap. In our tests on ten halides of Tl or Pb, HSE06 without spin–orbit coupling missed the measured gap by 0.3 eV on average, either way.", "In our tests on five halides of Tl or Pb, HSE06's gap with the coupling was 0.4 to 1.0 eV narrower than the measured one.", "The remaining notes are on the crystal's structure and ground state.", "Without spin–orbit coupling, the gap in r²SCAN+rVV10 of a halide of Tl or Pb is typically about 10% too narrow.", "With spin–orbit coupling a gap in r²SCAN+rVV10 is usually too narrow, so it needn't be nearer the real one than the gap without."], "caution": "Some of these results are doubtful; see the notes after them.", "structure": {"cell": {"a": 4.559, "c": 14.138}, "sites": [["Pb", "2b", "1/3", "2/3", 0], ["I", "2a", 0, 0, 0.1331], ["I", "2b", "1/3", "2/3", 0.3669]], "relaxed_in": "r²SCAN+rVV10", "starting_structure": "a measured one from the Crystallography Open Database"}, "values": {"refractive_index_at_long_wavelengths": 2.46, "electronic_permittivity": 6.04, "refractive_index_at_589_nm": 2.65, "refractive_index_at_589_nm_by_polarisation": {"across c": 2.67, "along c": 2.61}, "birefringence_at_long_wavelengths": 0.039, "birefringence_at_589_nm": 0.056, "abbe_number": 9.8, "onset_of_direct_absorption_at_1_per_μm_eV": 3.27, "onset_above_band_gap_eV": 0.33, "onset_of_direct_absorption_at_10_per_μm_eV": 3.69, "direct_absorption_at_589_nm_per_μm": 0, "efficiency_of_an_ideal_solar_cell_0.5_μm_thick_by_direct_absorption_percent": 3.0}, "measured": ["Measured on PbI2 (P-3m1): electronic permittivity 5.9 (along c, infrared reflectivity).", "Measured on PbI2 (P-3m1): electronic permittivity 7.2 (single crystal, in the basal plane, 300 K, spectroscopic ellipsometry).", "Measured on PbI2 (P-3m1): refractive index 2.7.", "Measured on PbI2 (P-3m1): refractive index 2.8 (at 589 nm, in the basal plane).", "Measured on PbI2 (P-3m1): refractive index 2.13 (at 589 nm, along c)."], "ground_state": {"method": "r²SCAN+rVV10", "program": "dft", "energy_above_hull_meV_per_atom": 0, "magnetic_order": "none"}, "notes_on_the_results": {"notes": ["Every transition is moved up by 0.35 eV, which makes the least direct gap 2.94 eV, as in HSE06. That is also its band gap.", "The transition across r²SCAN+rVV10's least direct gap, at Γ, is weak: its Kane energy 2|p|²/m is 0.82 eV, as a mean over polarisations (0.00 across c and 2.5 along c). The first transition at that point whose mean Kane energy is 1 eV or more lies 0.81 eV higher.", "Direct absorption that is under 1 per μm, but can still matter in a thick piece, begins at the least direct gap of 2.94 eV.", "Some polarisation reaches 1 per μm at 3.02 eV, and at 3.44 eV all of them do, a spread of 0.43 eV. By axis, it is first reached at 3.44 eV across c and 3.02 eV along c.", "Up to 10 eV, the mean ε₂, smoothed by 0.1 eV, has peaks of 18 at 4.9 eV, 1.7 at 7.2 eV and 4.9 at 8.4 eV.", "Sunlight (AM1.5G) offers 2.2 mA/cm² above the band gap of 2.94 eV, of which a film 500 nm thick on a mirror, with no reflection at its front, absorbs 1.2. With only the radiative loss of a perfect absorber with that gap, a film's efficiency would be 3.0%.", "Spin–orbit coupling, which is left out, narrows the least direct gap by 0.89 eV, and may move the onsets by as much. The absorption at 589 nm could then be much stronger. The Abbe number would be lower, with the edge so near to blue light. A solar cell's efficiency could be far from this one."]}, "run_times": {"this_property": ["HSE06 single point with band energies (6 atoms, 50 k-points, bands at 3 k-points): 19 s on 16 vCPUs (AMD EPYC).", "r²SCAN+rVV10 single point with independent-particle optics (6 atoms, 72 k-points, 91 bands, k·p interpolation between the k-points): 43 s on 4 vCPUs (AMD EPYC).", "r²SCAN+rVV10 single point with independent-particle optics (6 atoms, 72 k-points, 1 k-point for the optics, 17 empty bands): 21 s on 4 vCPUs (AMD EPYC).", "Together these used 9.3 vCPU-minutes."]}}